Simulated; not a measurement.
{"series": "Wet etching of GeH(OH)₂–GeH₃, with 3 further water molecules", "what_changes": "the etchant", "about": "These values are gathered from the members' own records, and the series may have further members that aren't given here. A pair of members is compared in the methods that have both. The methods disagree on it if two put it in opposite orders, each by more than any stated margin, and it's otherwise too close to tell if one is within that margin. Signs are counted likewise. A percentage is null where the mean size is within the margin. Agreement between methods doesn't show that they're right.", "quantities": [{"quantity": "the free-energy barrier at 25 °C, in kJ/mol, as the largest rise from the separate reactants, their complex or an intermediate", "methods_and_checks": ["Each cluster is a free molecule, whose name gives the bond that breaks after a dash, or as atoms 1 and 2 of its SMILES, and one step's rate isn't a film's etch rate. The functionals' values are def2-TZVPD single points by PySCF 2.15.1, in SMD water unless another continuum is named, on B3LYP-D4's structures, which a learned potential proposed, and with B3LYP-D4's vibrations. Any CCSD(T) is Psi4 1.11's DLPNO, with MP2's correction to the basis limit and ωB97M-V's solvation. The separate reactants are the cluster alone, and the etchant with its waters, each at 1 mol/L but for water, which is pure. Every method's barrier is along the path whose top is the lowest found by ωB97M-V, though it may start from a minimum beside that path, and every method's highest free energy is on that same path, which needn't be the lowest by the other methods. These calculations missed their check against measurements. ωB97M-V's barriers are 13 kJ/mol (17%) off on average for molecules in water, and order 49 of 53 clearly different pairs rightly, but its differences are about as far off as the measured ones are large. Against films' etch rates it's 27 kJ/mol (30%) off for Si, Ge and their compounds, and 44 (54%) too low for metals' oxides. It orders only 24 of 35 clear pairs of films rightly, and wrongly makes nitride faster than silica in dilute HF, and Ge slower than Si in H₂O₂.", {"for": ["OH⁻", "H₃O⁺ (hydrolysis)", "water, helped by H₃PO₄", "water, helped by NH₃", "OH⁻ with N(CH₃)₄⁺"], "about": "Water's own path also runs in such a bath, so a barrier above water's doesn't mean that this etchant slows the step."}, {"for": ["H₃O⁺ (hydrolysis)"], "about": "H₃O⁺ has to stay beside the bond, and one of its own few waters attacks, so its barrier is probably higher than in a bath. "}, {"for": ["HF with H₃O⁺", "F⁻ with NH₄⁺", "HF₂⁻ with NH₄⁺", "OH⁻ with N(CH₃)₄⁺", "H₂O₂ with HF, as an oxidant", "H₂O₂ with F⁻, as an oxidant", "H₂O₂ with NH₃, as an oxidant", "H₂O₂ with HCl, as an oxidant", "H₂SO₅, as an oxidant"], "about": "The etchant's parts start together, and the cost of bringing them together from a dilute bath is left out."}, {"for": ["H₂O₂, as an oxidant", "HO₂⁻, as an oxidant", "H₂O₂ with HF, as an oxidant", "H₂O₂ with F⁻, as an oxidant", "H₂O₂ with NH₃, as an oxidant", "H₂O₂ with HCl, as an oxidant", "H₂SO₅, as an oxidant"], "about": "In our oxidations by peroxides, ωB97M-V is on average 14 kJ/mol (about 12% of the barrier) above CCSD(T) at 100 highest saddles whose O–O is over 1.7 Å, by up to 49, but on average level with it at 292 shorter ones. So a barrier with a long O–O is probably too high, and its choice between two mechanisms with unlike O–O lengths is unreliable."}, {"for": ["H₂O₂, as an oxidant", "HO₂⁻, as an oxidant", "H₂O₂ with HF, as an oxidant", "H₂O₂ with F⁻, as an oxidant", "H₂O₂ with NH₃, as an oxidant", "H₂O₂ with HCl, as an oxidant", "H₂SO₅, as an oxidant", "ClO⁻, as an oxidant"], "about": "The products' complex is the lowest oxidised form that was found, which may lie further steps beyond the last saddle."}, {"for": ["ClO⁻, as an oxidant"], "about": "The search sought only the transfer of the oxidant's O, and not of its Cl, which may be much faster."}], "members": [{"member": "water", "note": "Direct.", "ωB97M-V": 147.6, "PBE0-D3(BJ)": 139.5, "r²SCAN-D4": 132.5, "LC-ωPBE-D3(BJ)": 159.9, "ωB97M-V in C-PCM": 149.4}, {"member": "OH⁻", "note": "Associative. Its record lists a doubt.", "ωB97M-V": 74.9, "PBE0-D3(BJ)": 71.9, "r²SCAN-D4": 61.9, "LC-ωPBE-D3(BJ)": 86.5, "ωB97M-V in C-PCM": 60.3}, {"member": "H₃O⁺ (hydrolysis)", "note": "Direct.", "ωB97M-V": 193.4, "PBE0-D3(BJ)": 187.5, "r²SCAN-D4": 181.2, "LC-ωPBE-D3(BJ)": 209.5, "ωB97M-V in C-PCM": 214.3}, {"member": "HF", "note": "Associative.", "ωB97M-V": 141.5, "PBE0-D3(BJ)": 139.6, "r²SCAN-D4": 133.4, "LC-ωPBE-D3(BJ)": 159.9, "ωB97M-V in C-PCM": 147.7}, {"member": "F⁻", "note": "Associative.", "ωB97M-V": 114.5, "PBE0-D3(BJ)": 116.6, "r²SCAN-D4": 106.8, "LC-ωPBE-D3(BJ)": 135.3, "ωB97M-V in C-PCM": 94.2}, {"member": "HF₂⁻", "note": "Associative.", "ωB97M-V": 130.3, "PBE0-D3(BJ)": 127.5, "r²SCAN-D4": 117.7, "LC-ωPBE-D3(BJ)": 152.1, "ωB97M-V in C-PCM": 117.0}, {"member": "HF with H₃O⁺", "note": "Associative. Its zero leaves out the coming together of HF and H₃O⁺ from a dilute bath, whose free energy is +21 kJ/mol by ωB97M-V at 1 mol/L, from three waters round each.", "ωB97M-V": 158.7, "PBE0-D3(BJ)": 158.8, "r²SCAN-D4": 153.7, "LC-ωPBE-D3(BJ)": 176.8, "ωB97M-V in C-PCM": 181.1}, {"member": "F⁻ with NH₄⁺", "note": "Direct. Its zero leaves out the coming together of F⁻ and NH₄⁺ from a dilute bath, whose free energy is −6 kJ/mol by ωB97M-V at 1 mol/L, from three waters round each.", "ωB97M-V": 136.9, "PBE0-D3(BJ)": 128.6, "r²SCAN-D4": 123.1, "LC-ωPBE-D3(BJ)": 151.5, "ωB97M-V in C-PCM": 119.8}, {"member": "HF₂⁻ with NH₄⁺", "note": "Associative. Its zero leaves out the coming together of HF₂⁻ and NH₄⁺ from a dilute bath, whose free energy is +11 kJ/mol by ωB97M-V at 1 mol/L, from three waters round each.", "ωB97M-V": 132.7, "PBE0-D3(BJ)": 131.5, "r²SCAN-D4": 127.5, "LC-ωPBE-D3(BJ)": 152.2, "ωB97M-V in C-PCM": 129.9}, {"member": "water, helped by H₃PO₄", "note": "Direct.", "ωB97M-V": 152.4, "PBE0-D3(BJ)": 145.9, "r²SCAN-D4": 141.3, "LC-ωPBE-D3(BJ)": 164.4, "ωB97M-V in C-PCM": 154.0}, {"member": "water, helped by NH₃", "note": "Associative.", "ωB97M-V": 107.7, "PBE0-D3(BJ)": 98.8, "r²SCAN-D4": 92.7, "LC-ωPBE-D3(BJ)": 114.1, "ωB97M-V in C-PCM": 98.5}, {"member": "OH⁻ with N(CH₃)₄⁺", "note": "Associative. Its zero leaves out the coming together of C₄H₁₂N⁺ and OH⁻ from a dilute bath, whose free energy is +6 kJ/mol by ωB97M-V at 1 mol/L, from three waters round each.", "ωB97M-V": 65.9, "PBE0-D3(BJ)": 63.1, "r²SCAN-D4": 56.9, "LC-ωPBE-D3(BJ)": 75.4, "ωB97M-V in C-PCM": 47.6}, {"member": "NH₂O⁻", "note": "Associative.", "ωB97M-V": 77.7, "PBE0-D3(BJ)": 77.7, "r²SCAN-D4": 71.8, "LC-ωPBE-D3(BJ)": 94.1, "ωB97M-V in C-PCM": 61.9}, {"member": "H₂O₂, as an oxidant", "note": "Oxidation in several steps. Its record lists a doubt.", "ωB97M-V": 139.6, "PBE0-D3(BJ)": 126.5, "r²SCAN-D4": 91.5, "LC-ωPBE-D3(BJ)": 162.3, "ωB97M-V in C-PCM": 130.5}, {"member": "HO₂⁻, as an oxidant", "note": "Oxidation in several steps.", "ωB97M-V": 97.0, "PBE0-D3(BJ)": 84.1, "r²SCAN-D4": 46.6, "LC-ωPBE-D3(BJ)": 127.6, "ωB97M-V in C-PCM": 80.8}, {"member": "H₂O₂ with HF, as an oxidant", "note": "Oxidation in several steps. Its zero leaves out the coming together of HF and H₂O₂ from a dilute bath, whose free energy is +10 kJ/mol by ωB97M-V at 1 mol/L, from three waters round each.", "ωB97M-V": 116.0, "PBE0-D3(BJ)": 109.8, "r²SCAN-D4": 91.7, "LC-ωPBE-D3(BJ)": 146.6, "ωB97M-V in C-PCM": 117.1}, {"member": "H₂O₂ with F⁻, as an oxidant", "note": "Oxidation in several steps. Its zero leaves out the coming together of F⁻ and H₂O₂ from a dilute bath, whose free energy is −6 kJ/mol by ωB97M-V at 1 mol/L, from three waters round each.", "ωB97M-V": 145.2, "PBE0-D3(BJ)": 124.9, "r²SCAN-D4": 87.3, "LC-ωPBE-D3(BJ)": 173.5, "ωB97M-V in C-PCM": 123.5}, {"member": "H₂O₂ with NH₃, as an oxidant", "note": "Oxidation in several steps. Its zero leaves out the coming together of NH₃ and H₂O₂ from a dilute bath, whose free energy is +3 kJ/mol by ωB97M-V at 1 mol/L, from three waters round each.", "ωB97M-V": 109.5, "PBE0-D3(BJ)": 92.0, "r²SCAN-D4": 55.4, "LC-ωPBE-D3(BJ)": 136.1, "ωB97M-V in C-PCM": 100.6}, {"member": "H₂O₂ with HCl, as an oxidant", "note": "Oxidation in several steps. Its zero leaves out the coming together of Cl⁻, H₃O⁺ and H₂O₂ from a dilute bath, whose free energy is +42 kJ/mol by ωB97M-V at 1 mol/L, from three waters round each. Its record lists a doubt.", "ωB97M-V": 141.0, "PBE0-D3(BJ)": 116.0, "r²SCAN-D4": 73.2, "LC-ωPBE-D3(BJ)": 168.1, "ωB97M-V in C-PCM": 140.4}, {"member": "H₂SO₅, as an oxidant", "note": "Oxidation in several steps. Its zero leaves out the coming together of HSO₅⁻ and H₃O⁺ from a dilute bath, whose free energy is +20 kJ/mol by ωB97M-V at 1 mol/L, from three waters round each. Its record lists a doubt.", "ωB97M-V": 98.9, "PBE0-D3(BJ)": 77.3, "r²SCAN-D4": 47.3, "LC-ωPBE-D3(BJ)": 121.2, "ωB97M-V in C-PCM": 110.4}, {"member": "ClO⁻, as an oxidant", "note": "Oxidation in several steps.", "ωB97M-V": 87.5, "PBE0-D3(BJ)": 72.7, "r²SCAN-D4": 40.9, "LC-ωPBE-D3(BJ)": 117.4, "ωB97M-V in C-PCM": 74.1}], "agreement": {"margin": 4.0, "all methods": {"on_each_member's_sign": {"agree": 21, "disagree": 0}, "on_each_pair's_order": {"agree": 147, "disagree": 45, "too_close_to_tell": 18}}, "PBE0-D3(BJ) against ωB97M-V": {"on_each_member's_sign": {"agree": 21, "disagree": 0}, "on_each_pair's_order": {"agree": 183, "disagree": 6, "too_close_to_tell": 21}, "mean_difference": -8.5, "mean_absolute_difference_as_percent_of_the_mean_size": 7.1, "mean_absolute_difference_in_changes_between_members_as_percent_of_their_mean_size": 24.4}, "r²SCAN-D4 against ωB97M-V": {"on_each_member's_sign": {"agree": 21, "disagree": 0}, "on_each_pair's_order": {"agree": 165, "disagree": 28, "too_close_to_tell": 17}, "mean_difference": -25.5, "mean_absolute_difference_as_percent_of_the_mean_size": 20.8, "mean_absolute_difference_in_changes_between_members_as_percent_of_their_mean_size": 63.4}, "LC-ωPBE-D3(BJ) against ωB97M-V": {"on_each_member's_sign": {"agree": 21, "disagree": 0}, "on_each_pair's_order": {"agree": 185, "disagree": 4, "too_close_to_tell": 21}, "mean_difference": 19.8, "mean_absolute_difference_as_percent_of_the_mean_size": 16.2, "mean_absolute_difference_in_changes_between_members_as_percent_of_their_mean_size": 23.3}, "ωB97M-V in C-PCM against ωB97M-V": {"on_each_member's_sign": {"agree": 21, "disagree": 0}, "on_each_pair's_order": {"agree": 184, "disagree": 9, "too_close_to_tell": 17}, "mean_difference": -5.51, "mean_absolute_difference_as_percent_of_the_mean_size": 9.6, "mean_absolute_difference_in_changes_between_members_as_percent_of_their_mean_size": 39.9}}}, {"quantity": "the path's highest free energy above the separate reactants at 25 °C, in kJ/mol", "methods_and_checks": ["Each cluster is a free molecule, whose name gives the bond that breaks after a dash, or as atoms 1 and 2 of its SMILES, and one step's rate isn't a film's etch rate. The functionals' values are def2-TZVPD single points by PySCF 2.15.1, in SMD water unless another continuum is named, on B3LYP-D4's structures, which a learned potential proposed, and with B3LYP-D4's vibrations. Any CCSD(T) is Psi4 1.11's DLPNO, with MP2's correction to the basis limit and ωB97M-V's solvation. The separate reactants are the cluster alone, and the etchant with its waters, each at 1 mol/L but for water, which is pure. Every method's barrier is along the path whose top is the lowest found by ωB97M-V, though it may start from a minimum beside that path, and every method's highest free energy is on that same path, which needn't be the lowest by the other methods. These calculations missed their check against measurements. ωB97M-V's barriers are 13 kJ/mol (17%) off on average for molecules in water, and order 49 of 53 clearly different pairs rightly, but its differences are about as far off as the measured ones are large. Against films' etch rates it's 27 kJ/mol (30%) off for Si, Ge and their compounds, and 44 (54%) too low for metals' oxides. It orders only 24 of 35 clear pairs of films rightly, and wrongly makes nitride faster than silica in dilute HF, and Ge slower than Si in H₂O₂.", {"for": ["OH⁻", "H₃O⁺ (hydrolysis)", "water, helped by H₃PO₄", "water, helped by NH₃", "OH⁻ with N(CH₃)₄⁺"], "about": "Water's own path also runs in such a bath, so a barrier above water's doesn't mean that this etchant slows the step."}, {"for": ["H₃O⁺ (hydrolysis)"], "about": "H₃O⁺ has to stay beside the bond, and one of its own few waters attacks, so its barrier is probably higher than in a bath. "}, {"for": ["HF with H₃O⁺", "F⁻ with NH₄⁺", "HF₂⁻ with NH₄⁺", "OH⁻ with N(CH₃)₄⁺", "H₂O₂ with HF, as an oxidant", "H₂O₂ with F⁻, as an oxidant", "H₂O₂ with NH₃, as an oxidant", "H₂O₂ with HCl, as an oxidant", "H₂SO₅, as an oxidant"], "about": "The etchant's parts start together, and the cost of bringing them together from a dilute bath is left out."}, {"for": ["H₂O₂, as an oxidant", "HO₂⁻, as an oxidant", "H₂O₂ with HF, as an oxidant", "H₂O₂ with F⁻, as an oxidant", "H₂O₂ with NH₃, as an oxidant", "H₂O₂ with HCl, as an oxidant", "H₂SO₅, as an oxidant"], "about": "In our oxidations by peroxides, ωB97M-V is on average 14 kJ/mol (about 12% of the barrier) above CCSD(T) at 100 highest saddles whose O–O is over 1.7 Å, by up to 49, but on average level with it at 292 shorter ones. So a barrier with a long O–O is probably too high, and its choice between two mechanisms with unlike O–O lengths is unreliable."}, {"for": ["H₂O₂, as an oxidant", "HO₂⁻, as an oxidant", "H₂O₂ with HF, as an oxidant", "H₂O₂ with F⁻, as an oxidant", "H₂O₂ with NH₃, as an oxidant", "H₂O₂ with HCl, as an oxidant", "H₂SO₅, as an oxidant", "ClO⁻, as an oxidant"], "about": "The products' complex is the lowest oxidised form that was found, which may lie further steps beyond the last saddle."}, {"for": ["ClO⁻, as an oxidant"], "about": "The search sought only the transfer of the oxidant's O, and not of its Cl, which may be much faster."}], "members": [{"member": "water", "ωB97M-V": 147.6, "PBE0-D3(BJ)": 139.5, "r²SCAN-D4": 132.5, "LC-ωPBE-D3(BJ)": 159.9, "ωB97M-V in C-PCM": 149.4}, {"member": "OH⁻", "ωB97M-V": 74.9, "PBE0-D3(BJ)": 71.9, "r²SCAN-D4": 61.9, "LC-ωPBE-D3(BJ)": 86.5, "ωB97M-V in C-PCM": 60.3}, {"member": "H₃O⁺ (hydrolysis)", "ωB97M-V": 193.4, "PBE0-D3(BJ)": 187.5, "r²SCAN-D4": 181.2, "LC-ωPBE-D3(BJ)": 209.5, "ωB97M-V in C-PCM": 214.3}, {"member": "HF", "ωB97M-V": 141.5, "PBE0-D3(BJ)": 139.6, "r²SCAN-D4": 133.4, "LC-ωPBE-D3(BJ)": 159.9, "ωB97M-V in C-PCM": 147.7}, {"member": "F⁻", "ωB97M-V": 114.5, "PBE0-D3(BJ)": 116.6, "r²SCAN-D4": 106.8, "LC-ωPBE-D3(BJ)": 135.3, "ωB97M-V in C-PCM": 94.2}, {"member": "HF₂⁻", "ωB97M-V": 130.3, "PBE0-D3(BJ)": 127.5, "r²SCAN-D4": 117.7, "LC-ωPBE-D3(BJ)": 152.1, "ωB97M-V in C-PCM": 117.0}, {"member": "HF with H₃O⁺", "ωB97M-V": 155.0, "PBE0-D3(BJ)": 158.8, "r²SCAN-D4": 153.7, "LC-ωPBE-D3(BJ)": 176.8, "ωB97M-V in C-PCM": 177.4}, {"member": "F⁻ with NH₄⁺", "ωB97M-V": 136.9, "PBE0-D3(BJ)": 128.6, "r²SCAN-D4": 123.1, "LC-ωPBE-D3(BJ)": 151.5, "ωB97M-V in C-PCM": 119.8}, {"member": "HF₂⁻ with NH₄⁺", "ωB97M-V": 132.7, "PBE0-D3(BJ)": 131.5, "r²SCAN-D4": 127.5, "LC-ωPBE-D3(BJ)": 152.2, "ωB97M-V in C-PCM": 129.9}, {"member": "water, helped by H₃PO₄", "ωB97M-V": 152.4, "PBE0-D3(BJ)": 145.9, "r²SCAN-D4": 141.3, "LC-ωPBE-D3(BJ)": 164.4, "ωB97M-V in C-PCM": 154.0}, {"member": "water, helped by NH₃", "ωB97M-V": 107.7, "PBE0-D3(BJ)": 98.8, "r²SCAN-D4": 92.7, "LC-ωPBE-D3(BJ)": 114.1, "ωB97M-V in C-PCM": 98.5}, {"member": "OH⁻ with N(CH₃)₄⁺", "ωB97M-V": 65.9, "PBE0-D3(BJ)": 63.1, "r²SCAN-D4": 55.8, "LC-ωPBE-D3(BJ)": 75.4, "ωB97M-V in C-PCM": 47.6}, {"member": "NH₂O⁻", "ωB97M-V": 77.7, "PBE0-D3(BJ)": 77.7, "r²SCAN-D4": 71.8, "LC-ωPBE-D3(BJ)": 94.1, "ωB97M-V in C-PCM": 60.5}, {"member": "H₂O₂, as an oxidant", "ωB97M-V": 139.6, "PBE0-D3(BJ)": 126.5, "r²SCAN-D4": 91.5, "LC-ωPBE-D3(BJ)": 162.3, "ωB97M-V in C-PCM": 130.5}, {"member": "HO₂⁻, as an oxidant", "ωB97M-V": 97.0, "PBE0-D3(BJ)": 84.1, "r²SCAN-D4": 46.6, "LC-ωPBE-D3(BJ)": 127.6, "ωB97M-V in C-PCM": 80.8}, {"member": "H₂O₂ with HF, as an oxidant", "ωB97M-V": 116.0, "PBE0-D3(BJ)": 109.8, "r²SCAN-D4": 91.7, "LC-ωPBE-D3(BJ)": 146.6, "ωB97M-V in C-PCM": 116.2}, {"member": "H₂O₂ with F⁻, as an oxidant", "ωB97M-V": 145.2, "PBE0-D3(BJ)": 124.9, "r²SCAN-D4": 87.3, "LC-ωPBE-D3(BJ)": 173.5, "ωB97M-V in C-PCM": 123.5}, {"member": "H₂O₂ with NH₃, as an oxidant", "ωB97M-V": 109.5, "PBE0-D3(BJ)": 92.0, "r²SCAN-D4": 55.4, "LC-ωPBE-D3(BJ)": 136.1, "ωB97M-V in C-PCM": 100.6}, {"member": "H₂O₂ with HCl, as an oxidant", "ωB97M-V": 141.0, "PBE0-D3(BJ)": 116.0, "r²SCAN-D4": 73.2, "LC-ωPBE-D3(BJ)": 168.1, "ωB97M-V in C-PCM": 140.4}, {"member": "H₂SO₅, as an oxidant", "ωB97M-V": 98.9, "PBE0-D3(BJ)": 77.3, "r²SCAN-D4": 47.3, "LC-ωPBE-D3(BJ)": 121.2, "ωB97M-V in C-PCM": 110.4}, {"member": "ClO⁻, as an oxidant", "ωB97M-V": 87.5, "PBE0-D3(BJ)": 72.7, "r²SCAN-D4": 40.9, "LC-ωPBE-D3(BJ)": 117.4, "ωB97M-V in C-PCM": 74.1}], "agreement": {"margin": 4.0, "all methods": {"on_each_member's_sign": {"agree": 21, "disagree": 0}, "on_each_pair's_order": {"agree": 146, "disagree": 45, "too_close_to_tell": 19}}, "PBE0-D3(BJ) against ωB97M-V": {"on_each_member's_sign": {"agree": 21, "disagree": 0}, "on_each_pair's_order": {"agree": 182, "disagree": 6, "too_close_to_tell": 22}, "mean_difference": -8.33, "mean_absolute_difference_as_percent_of_the_mean_size": 7.3, "mean_absolute_difference_in_changes_between_members_as_percent_of_their_mean_size": 25.6}, "r²SCAN-D4 against ωB97M-V": {"on_each_member's_sign": {"agree": 21, "disagree": 0}, "on_each_pair's_order": {"agree": 164, "disagree": 28, "too_close_to_tell": 18}, "mean_difference": -25.3, "mean_absolute_difference_as_percent_of_the_mean_size": 20.7, "mean_absolute_difference_in_changes_between_members_as_percent_of_their_mean_size": 64.7}, "LC-ωPBE-D3(BJ) against ωB97M-V": {"on_each_member's_sign": {"agree": 21, "disagree": 0}, "on_each_pair's_order": {"agree": 184, "disagree": 4, "too_close_to_tell": 22}, "mean_difference": 20.0, "mean_absolute_difference_as_percent_of_the_mean_size": 16.3, "mean_absolute_difference_in_changes_between_members_as_percent_of_their_mean_size": 23.5}, "ωB97M-V in C-PCM against ωB97M-V": {"on_each_member's_sign": {"agree": 21, "disagree": 0}, "on_each_pair's_order": {"agree": 183, "disagree": 9, "too_close_to_tell": 18}, "mean_difference": -5.62, "mean_absolute_difference_as_percent_of_the_mean_size": 9.6, "mean_absolute_difference_in_changes_between_members_as_percent_of_their_mean_size": 40.4}}}, {"quantity": "the free energy of the whole reaction with the neutral reagent, between separate molecules with no explicit water at 25 °C, in kJ/mol", "methods_and_checks": ["Each cluster is a free molecule, whose name gives the bond that breaks after a dash, or as atoms 1 and 2 of its SMILES, and one step's rate isn't a film's etch rate. The functionals' values are def2-TZVPD single points by PySCF 2.15.1, in SMD water unless another continuum is named, on B3LYP-D4's structures, which a learned potential proposed, and with B3LYP-D4's vibrations. Any CCSD(T) is Psi4 1.11's DLPNO, with MP2's correction to the basis limit and ωB97M-V's solvation. The separate reactants are the cluster alone, and the etchant with its waters, each at 1 mol/L but for water, which is pure.", "Against eight measured equilibria, ωB97M-V's net reactions are 28 kJ/mol (109%) too favourable for the four in which HF replaces a borate's OH, and 6 (47%) off on average for the rest.", {"for": ["HF"], "about": "Against the NBS tables (Wagman et al., J. Phys. Chem. Ref. Data 11, Suppl. 2, 1982), ωB97M-V in SMD hydrates a lone HF 14 kJ/mol (43%) too weakly, and a water 4 kJ/mol (16%) too strongly, which by itself makes the side with HF too high."}], "members": [{"member": "water", "ωB97M-V": -21.0, "PBE0-D3(BJ)": -9.7, "r²SCAN-D4": -20.6, "LC-ωPBE-D3(BJ)": -18.1, "CCSD(T)": -17.3, "ωB97M-V in C-PCM": -26.0}, {"member": "HF", "ωB97M-V": -50.1, "PBE0-D3(BJ)": -37.2, "r²SCAN-D4": -51.2, "LC-ωPBE-D3(BJ)": -47.0, "CCSD(T)": -43.2, "ωB97M-V in C-PCM": -51.4}, {"member": "H₂O₂, as an oxidant", "ωB97M-V": -373.8, "PBE0-D3(BJ)": -357.1, "r²SCAN-D4": -367.5, "LC-ωPBE-D3(BJ)": -372.7, "CCSD(T)": -381.3, "ωB97M-V in C-PCM": -374.1}, {"member": "H₂SO₅, as an oxidant", "ωB97M-V": -396.0, "PBE0-D3(BJ)": -379.1, "r²SCAN-D4": -382.0, "LC-ωPBE-D3(BJ)": -398.4, "CCSD(T)": -401.2, "ωB97M-V in C-PCM": -395.3}], "agreement": {"margin": 4.0, "all methods": {"on_each_member's_sign": {"agree": 4, "disagree": 0}, "on_each_pair's_order": {"agree": 6, "disagree": 0}}, "PBE0-D3(BJ) against ωB97M-V": {"on_each_member's_sign": {"agree": 4, "disagree": 0}, "on_each_pair's_order": {"agree": 6, "disagree": 0}, "mean_difference": 14.4, "mean_absolute_difference_as_percent_of_the_mean_size": 6.9, "mean_absolute_difference_in_changes_between_members_as_percent_of_their_mean_size": 1.4}, "r²SCAN-D4 against ωB97M-V": {"on_each_member's_sign": {"agree": 4, "disagree": 0}, "on_each_pair's_order": {"agree": 6, "disagree": 0}, "mean_difference": 4.9, "mean_absolute_difference_as_percent_of_the_mean_size": 2.6, "mean_absolute_difference_in_changes_between_members_as_percent_of_their_mean_size": 3.5}, "LC-ωPBE-D3(BJ) against ωB97M-V": {"on_each_member's_sign": {"agree": 4, "disagree": 0}, "on_each_pair's_order": {"agree": 6, "disagree": 0}, "mean_difference": 1.18, "mean_absolute_difference_as_percent_of_the_mean_size": 1.1, "mean_absolute_difference_in_changes_between_members_as_percent_of_their_mean_size": 1.3}, "CCSD(T) against ωB97M-V": {"on_each_member's_sign": {"agree": 4, "disagree": 0}, "on_each_pair's_order": {"agree": 6, "disagree": 0}, "mean_difference": -0.525, "mean_absolute_difference_as_percent_of_the_mean_size": 2.8, "mean_absolute_difference_in_changes_between_members_as_percent_of_their_mean_size": 3.6}, "ωB97M-V in C-PCM against ωB97M-V": {"on_each_member's_sign": {"agree": 4, "disagree": 0}, "on_each_pair's_order": {"agree": 6, "disagree": 0}, "mean_difference": -1.48, "mean_absolute_difference_as_percent_of_the_mean_size": 0.9, "mean_absolute_difference_in_changes_between_members_as_percent_of_their_mean_size": 1.2}}}]}